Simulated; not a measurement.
{"formula": "SrCa2MgPd", "space_group": "P4/mmm", "property": "magnetic ground state among collinear orders", "method": {"name": "r²SCAN", "program": "dft", "known_error": "On metals with no moment on V to Ni or in an f shell in our tests, it told rightly whether a magnet has a net moment or is an antiferromagnet in 4 of 7, gave moments to 7 of 18 that have no magnetic order, and made weak magnets' moments several times too large. Its competing phases and elements may have used any of our builds. Put on one zero, their energies agreed within 0.13 meV per atom in nine of ten, but about one magnetic run in fifty ended in another state."}, "notes": ["The moments are spins alone, and a site's is that within a sphere whose radius is about 0.4 of its atom's shortest bond.", "r²SCAN can give a metal moments that are too large, or that the real one lacks, and can choose the wrong order."], "caution": "Some of these results are doubtful; see the notes after them.", "structure": {"cell": {"a": 5.593, "c": 5.386}, "sites": [["Sr", "1a", 0, 0, 0], ["Ca", "2e", 0, 0.5, 0.5], ["Mg", "1c", 0.5, 0.5, 0], ["Pd", "1d", 0.5, 0.5, 0.5]], "relaxed_in": "r²SCAN", "starting_structure": "a calculated one from the Alexandria database"}, "values": {"magnetic_order": "ferromagnetic", "kind_of_order_is_decided_in_this_method": true, "net_moment_μB_per_formula_unit": 0.43, "magnetisation_T": 0.03, "site_moments_μB": {"Sr": 0.11, "Pd": 0.06}, "spin_polarisation_at_fermi_level_percent": -12, "list_of_orders": [{"order": "parallel spins", "energy_meV_per_magnetic_atom": 0}, {"order": "no moments", "energy_meV_per_magnetic_atom": 29}]}, "ground_state": {"method": "r²SCAN", "program": "dft", "energy_above_hull_meV_per_atom": 86}, "notes_on_the_results": {"notes": ["By their coarse meshes of k-points, the list's energies can be several meV off.", "The polarisation is averaged over about 0.1 eV, and is negative since it favours the minority spin.", "This is the lowest state found from six collinear starts. The list's distances and energies, per Pd, are from rougher runs with fewer k-points, on the structure relaxed from parallel spins. With the two compared states relaxed and with the full k-points, the best other state lies 31 meV per Pd higher. Most of the moment lies outside the spheres of the atoms that count as magnetic, so these energies aren't couplings between those atoms' spins."]}}